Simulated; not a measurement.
{"material": "amorphous SiO₂/largely crystalline HfO₂ with an oxide layer of 75% Ce and 25% Sc", "family": "dipole layers between amorphous silica and largely crystalline hafnia", "design": {"dopant": "Ce", "codopant": "Sc", "share": 25}, "added_cations_1e14_per_cm2": {"Ce": 5.44, "Sc": 1.81}, "method": "Learned potentials made this structure. NEP89 quenched the two films, and PET-MAD relaxed them, and then, with every mass set to 25 u, melted the middle of the stack at 5000 K, held it at 3200 K for 4.5 ps, cooled it to 1400 K in 9 ps and then to 100 K, and relaxed it. r²SCAN at 500 eV (PAW, Γ point, dipole correction) then relaxed it for up to 12 steps, towards 0.12 eV/Å. Atoms tagged 0 stayed where the potentials put them, and those tagged 2 moved as one body. The undoped stacks' and crystalline oxides' values were calculated beforehand in the DFT code, with the same PAW files. A threshold shift is the vacuum step of a blank, which is the same stack with a layer of HfO₂, less this stack's.", "check_against_measurements": "This method missed its check: for six elements, differences between mean shifts were 0.32 V off, where 0.25 was allowed and predicting no change gives 0.44. That supports a large change's direction, and not its size. The other quantities are unchecked. No measured shift was compared for Ce. Measured with Sc alone, in other stacks: −0.05 V for a whole film of its oxide, with fixed charge taken out (Adachi et al., ECS Transactions 11(4), 157, 2007).", "limits": "There is no silicon channel, gate metal or fixed charge, and the layer was put at the interface by hand. The potentials have no explicit long-range electrostatics. PET-MAD's energies favour large dipoles more than r²SCAN's do, so it probably exaggerates differences between layers. The slab's free faces can set its gap. The melt's height is fixed by an assumed volume for each oxide, which the added thickness mostly repeats.", "note": "This is one small glass. Its step scatters from glass to glass by 0.6 to 1.2 V, depending on the layer, so only the mean of many is a prediction. A state's shares are as the DFT code divides it among the atoms, and another division would give other shares.", "zero_of_the_shifts": "The blank only adds HfO₂ to HfO₂, which should shift nothing, yet its vacuum step lies 0.26 ± 0.05 V from that of the stack with no layer, for an unknown cause. So the zero of these shifts is unsure by about that much, and those from the blank were mostly more negative than the measured ones.", "threshold_shift_of_all_cells_V": {"mean": -0.376, "standard_error": 0.057, "cells": 125, "mean_from_the_stack_with_no_layer": -0.111}, "r2SCAN": {"vacuum_step_hafnia_less_silica_eV": -0.732, "slab_gap_eV": 0.469, "highest_filled_state_shares": {"O": 0.94, "Si": 0.0, "Hf": 0.06, "Ce": 0.01, "Sc": 0.0}, "lowest_empty_state_shares": {"O": 0.03, "Si": 0.0, "Hf": 0.0, "Ce": 0.97, "Sc": 0.0}, "threshold_shift_V": -1.059, "largest_force_left_eV_per_angstrom": 0.164, "dopants": {"Ce": {"effective_coordination_number": 5.21, "oxygen_bond_angstrom": 2.258, "share_of_its_oxygens_on_Si": 0.44, "share_of_its_oxygens_on_Hf": 0.48}, "Sc": {"effective_coordination_number": 4.9, "oxygen_bond_angstrom": 2.084, "share_of_its_oxygens_on_Si": 0.6, "share_of_its_oxygens_on_Hf": 0.5}}, "Si_O_Si_bridges": 40, "oxygens_on_one_Si": 17, "O_O_bonds": 0}, "structure_from_the_learned_potentials": {"cell_angstrom": [10.5, 10.5, 29.0], "elements": "O O Si O Si O Si O O O O Si O Si O O Si O O O O O O Si O O O O Si O O O Si Si Si O O Si O O Si O Si O O Si Si O O Si O Si Si O Si Si O O O O O O O O O O O Si O O Si Si Hf O O Hf O Hf Hf O O O O O O Hf O Hf O O O O O Hf Hf O Hf Hf O O Hf Hf O O Hf Hf Hf O O Hf O Hf O O O O O O Hf Hf O O O Hf O Hf O O O O O O O O O O O O Hf O O O Hf Hf O O O Ce O O Sc O O Ce O Ce O Ce O O O Sc Ce O O O Ce", "tags": "11100011000100101010111111001111011110100100110001010000101110011011010122222211221222221121222212211121121121211122221212121121112111112112112111111111111111111111111", "positions_angstrom": [[7.165, 2.823, 10.36], [3.1, 5.672, 9.653], [3.331, 6.651, 13.301], [10.055, 2.446, 8.872], [4.059, 4.326, 5.922], [10.076, 6.903, 7.714], [4.193, 5.254, 10.794], [2.69, 8.992, 18.176], [9.13, 8.247, 5.835], [6.52, 6.773, 7.677], [8.006, 0.011, 5.767], [5.416, 9.506, 10.689], [5.602, 4.932, 5.856], [1.937, 6.441, 5.614], [1.119, 7.535, 9.671], [5.473, 0.71, 6.504], [3.217, 8.281, 16.738], [7.048, 4.171, 7.909], [5.602, 4.942, 10.04], [9.766, 10.467, 7.62], [9.023, 0.204, 10.0], [6.992, 9.612, 11.206], [5.014, 0.109, 9.541], [4.048, 1.375, 9.206], [4.293, 6.349, 11.98], [6.3, 9.323, 18.253], [3.003, 5.303, 5.076], [2.064, 6.485, 7.239], [0.545, 0.585, 14.878], [6.421, 3.596, 12.777], [0.837, 4.614, 7.989], [1.785, 6.838, 12.707], [3.913, 1.186, 6.348], [8.464, 9.289, 10.571], [6.26, 3.633, 9.291], [4.506, 9.651, 11.995], [0.599, 5.272, 16.112], [9.46, 9.825, 6.13], [1.885, 7.629, 16.074], [7.665, 1.368, 7.962], [1.809, 9.397, 5.871], [8.218, 8.015, 9.543], [6.841, 5.403, 6.853], [6.835, 9.361, 7.88], [9.384, 8.716, 11.77], [0.37, 3.758, 9.325], [6.793, 7.977, 8.736], [0.389, 10.054, 5.346], [3.007, 0.001, 5.639], [2.8, 2.504, 11.706], [3.948, 2.685, 5.63], [2.42, 4.69, 8.521], [1.074, 7.456, 8.074], [0.328, 6.162, 5.309], [9.141, 1.09, 8.636], [9.542, 6.713, 6.187], [10.301, 1.155, 13.487], [3.537, 4.511, 7.402], [5.006, 2.664, 8.919], [3.121, 1.454, 10.517], [10.306, 4.845, 10.394], [3.166, 1.264, 7.794], [1.465, 8.93, 7.434], [10.353, 3.8, 14.018], [5.555, 8.111, 9.792], [2.218, 7.992, 5.109], [8.392, 7.355, 14.362], [7.464, 2.65, 11.994], [8.254, 5.712, 6.074], [1.992, 3.437, 9.563], [6.946, 0.243, 7.01], [10.367, 2.693, 12.868], [9.892, 8.842, 23.487], [2.888, 2.345, 21.918], [8.137, 4.749, 23.914], [8.141, 0.934, 22.398], [9.886, 2.347, 21.915], [4.639, 0.934, 22.402], [4.792, 5.191, 18.485], [6.442, 3.947, 18.136], [2.889, 7.592, 21.902], [1.14, 9.986, 23.919], [3.512, 1.955, 13.06], [8.143, 9.991, 23.919], [9.89, 5.065, 22.099], [6.391, 8.843, 23.491], [6.389, 10.319, 22.109], [1.142, 6.18, 22.382], [7.408, 1.178, 12.708], [8.023, 1.208, 20.135], [4.637, 9.99, 23.924], [8.338, 5.486, 16.384], [9.895, 7.593, 21.899], [2.891, 3.598, 23.5], [6.39, 3.601, 23.495], [8.138, 2.305, 23.871], [2.799, 2.669, 19.778], [9.888, 3.599, 23.497], [9.892, 10.319, 22.103], [6.09, 1.408, 17.95], [4.611, 10.453, 18.514], [8.235, 5.209, 18.546], [4.642, 2.303, 23.875], [4.763, 1.136, 20.225], [6.456, 7.908, 19.743], [1.14, 0.934, 22.397], [9.875, 2.623, 19.74], [1.246, 6.53, 20.242], [1.14, 7.544, 23.857], [10.017, 7.764, 19.798], [1.14, 4.743, 23.915], [9.925, 3.521, 15.978], [5.778, 4.604, 15.473], [1.192, 9.062, 20.2], [6.39, 5.066, 22.094], [8.143, 7.55, 23.853], [6.385, 2.345, 21.914], [2.892, 5.063, 22.101], [2.828, 7.768, 19.902], [8.141, 6.183, 22.38], [8.13, 8.289, 16.73], [4.642, 4.747, 23.915], [4.588, 3.701, 19.888], [2.89, 8.841, 23.489], [1.156, 1.199, 20.329], [6.363, 2.843, 16.295], [1.136, 2.3, 23.872], [4.502, 6.407, 20.136], [4.579, 8.958, 19.954], [10.002, 1.066, 18.382], [6.392, 7.596, 21.901], [8.264, 8.926, 19.784], [3.269, 4.311, 17.593], [9.062, 2.976, 11.97], [6.429, 9.456, 14.47], [10.303, 9.011, 18.056], [4.644, 7.55, 23.853], [0.544, 1.844, 15.918], [6.431, 2.51, 19.777], [2.89, 10.318, 22.106], [9.816, 6.489, 18.288], [3.934, 6.885, 17.285], [4.641, 6.182, 22.38], [1.165, 10.455, 18.738], [1.139, 3.636, 19.771], [4.184, 9.535, 16.372], [6.488, 6.502, 18.241], [8.27, 10.213, 17.994], [9.943, 9.913, 15.273], [8.122, 3.763, 20.061], [4.741, 3.544, 13.793], [5.136, 1.928, 15.061], [1.212, 2.739, 11.945], [10.04, 7.349, 16.226], [8.184, 2.452, 15.802], [4.148, 10.283, 14.08], [8.148, 6.467, 20.262], [0.186, 6.747, 11.387], [3.335, 5.271, 14.243], [3.683, 3.911, 11.603], [2.033, 10.496, 14.607], [2.534, 5.517, 16.142], [8.174, 9.919, 13.671], [9.544, 3.693, 18.01], [3.913, 7.875, 14.181], [2.853, 1.149, 18.363], [6.837, 6.834, 15.571]]}, "structure_after_r2SCAN": {"cell_angstrom": [10.5, 10.5, 29.0], "elements": "O O Si O Si O Si O O O O Si O Si O O Si O O O O O O Si O O O O Si O O O Si Si Si O O Si O O Si O Si O O Si Si O O Si O Si Si O Si Si O O O O O O O O O O O Si O O Si Si Hf O O Hf O Hf Hf O O O O O O Hf O Hf O O O O O Hf Hf O Hf Hf O O Hf Hf O O Hf Hf Hf O O Hf O Hf O O O O O O Hf Hf O O O Hf O Hf O O O O O O O O O O O O Hf O O O Hf Hf O O O Ce O O Sc O O Ce O Ce O Ce O O O Sc Ce O O O Ce", "tags": "11100011000100101010111111001111011110100100110001010000101110011011010122222211221222221121222212211121121121211122221212121121112111112112112111111111111111111111111", "positions_angstrom": [[7.066, 2.757, 10.335], [3.105, 5.711, 9.643], [3.337, 6.591, 13.322], [10.055, 2.446, 8.872], [4.059, 4.326, 5.922], [10.076, 6.903, 7.714], [4.213, 5.297, 10.762], [2.909, 8.976, 17.674], [9.13, 8.247, 5.835], [6.52, 6.773, 7.677], [8.006, 0.011, 5.767], [5.458, 9.503, 10.624], [5.602, 4.932, 5.856], [1.937, 6.441, 5.614], [1.089, 7.484, 9.682], [5.473, 0.71, 6.504], [3.448, 8.168, 16.158], [7.048, 4.171, 7.909], [5.622, 4.971, 10.023], [9.766, 10.467, 7.62], [9.05, 0.21, 9.992], [7.038, 9.588, 11.132], [5.075, 0.124, 9.495], [4.087, 1.376, 9.164], [4.307, 6.366, 11.993], [6.499, 9.311, 17.876], [3.003, 5.303, 5.076], [2.064, 6.485, 7.239], [0.764, 0.494, 14.553], [6.524, 3.587, 12.765], [0.823, 4.637, 8.011], [1.82, 6.9, 12.75], [3.913, 1.186, 6.348], [8.5, 9.274, 10.484], [6.239, 3.638, 9.269], [4.532, 9.591, 11.913], [0.703, 5.157, 15.789], [9.46, 9.825, 6.13], [1.962, 7.511, 15.826], [7.665, 1.368, 7.962], [1.809, 9.397, 5.871], [8.241, 7.99, 9.495], [6.841, 5.403, 6.853], [6.835, 9.361, 7.88], [9.479, 8.718, 11.64], [0.41, 3.733, 9.325], [6.793, 7.977, 8.736], [0.389, 10.054, 5.346], [3.007, 0.001, 5.639], [2.841, 2.53, 11.615], [3.948, 2.685, 5.63], [2.419, 4.73, 8.503], [1.074, 7.456, 8.074], [0.328, 6.162, 5.309], [9.141, 1.09, 8.636], [9.542, 6.713, 6.187], [10.428, 1.064, 13.22], [3.537, 4.511, 7.402], [4.985, 2.694, 8.859], [3.192, 1.438, 10.489], [10.371, 4.819, 10.431], [3.166, 1.264, 7.794], [1.465, 8.93, 7.434], [10.346, 3.78, 13.704], [5.548, 8.088, 9.775], [2.218, 7.992, 5.109], [8.778, 7.438, 13.984], [7.448, 2.546, 11.939], [8.254, 5.712, 6.074], [2.043, 3.436, 9.511], [6.946, 0.243, 7.01], [10.385, 2.608, 12.627], [10.123, 8.834, 23.034], [3.119, 2.336, 21.465], [8.368, 4.74, 23.461], [8.372, 0.926, 21.946], [10.117, 2.338, 21.462], [4.87, 0.926, 21.949], [5.02, 5.143, 18.08], [6.696, 3.922, 17.765], [3.12, 7.584, 21.449], [1.371, 9.978, 23.466], [3.512, 2.006, 13.003], [8.374, 9.982, 23.466], [10.121, 5.057, 21.646], [6.622, 8.835, 23.038], [6.62, 10.311, 21.656], [1.373, 6.172, 21.929], [7.33, 1.101, 12.691], [8.25, 1.169, 19.681], [4.868, 9.982, 23.471], [8.402, 5.554, 15.967], [10.126, 7.584, 21.446], [3.122, 3.59, 23.047], [6.62, 3.593, 23.042], [8.369, 2.296, 23.418], [3.022, 2.718, 19.29], [10.119, 3.591, 23.044], [10.122, 10.311, 21.65], [6.342, 1.383, 17.543], [4.794, 10.408, 18.114], [8.426, 5.205, 18.161], [4.872, 2.294, 23.422], [4.985, 1.131, 19.776], [6.645, 7.891, 19.333], [1.371, 0.925, 21.944], [10.126, 2.628, 19.342], [1.465, 6.528, 19.756], [1.371, 7.536, 23.404], [10.258, 7.773, 19.36], [1.371, 4.734, 23.462], [10.156, 3.378, 15.67], [5.688, 4.522, 15.389], [1.444, 9.06, 19.744], [6.621, 5.058, 21.641], [8.374, 7.542, 23.4], [6.616, 2.337, 21.462], [3.123, 5.055, 21.648], [3.05, 7.744, 19.411], [8.372, 6.175, 21.927], [8.248, 8.364, 16.283], [4.872, 4.739, 23.462], [4.867, 3.703, 19.519], [3.121, 8.833, 23.036], [1.405, 1.204, 19.859], [6.584, 2.788, 15.996], [1.367, 2.291, 23.419], [4.775, 6.4, 19.692], [4.755, 8.951, 19.547], [10.247, 1.102, 17.936], [6.623, 7.588, 21.448], [8.469, 8.91, 19.402], [3.35, 4.188, 17.486], [9.056, 2.766, 11.75], [6.548, 9.147, 14.197], [10.478, 9.027, 17.663], [4.874, 7.541, 23.4], [0.865, 1.787, 15.542], [6.648, 2.508, 19.388], [3.121, 10.309, 21.653], [9.98, 6.501, 17.848], [4.051, 6.806, 16.97], [4.871, 6.174, 21.927], [1.408, 10.448, 18.278], [1.332, 3.658, 19.395], [4.44, 9.505, 15.996], [6.675, 6.507, 17.795], [8.47, 10.276, 17.715], [10.176, 9.85, 15.008], [8.351, 3.75, 19.68], [4.777, 3.576, 13.7], [5.272, 1.846, 14.846], [1.242, 2.717, 11.753], [10.218, 7.348, 15.815], [8.395, 2.356, 15.475], [4.382, 10.461, 13.917], [8.337, 6.456, 19.817], [0.176, 6.72, 11.43], [3.312, 5.158, 14.131], [3.728, 3.933, 11.546], [2.214, 10.34, 14.291], [2.584, 5.4, 16.051], [8.341, 9.796, 13.556], [9.729, 3.714, 17.616], [3.981, 7.694, 14.363], [3.086, 1.155, 17.901], [6.97, 6.96, 15.313]]}, "run_times": ["melt and quench of 2 cells with the learned potential PET-MAD, 64 runs (167 atoms): 2,553 to 7,236 s each on 4 vCPUs (AMD EPYC, Intel Xeon).", "r²SCAN relaxation, 128 runs (167 atoms): 514 to 8,829 s each on 16 vCPUs (AMD EPYC, Intel Xeon).", "HSE06 single point, 4 runs (167 atoms): 463 to 1,348 s each on 16 vCPUs (AMD EPYC, Intel Xeon)."]}